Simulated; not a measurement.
{"formula": "RbH2PO2", "space_group": "Pnma", "property": "elastic stiffness", "method": {"name": "r²SCAN, from the stresses under strains of about 1% with the atoms relaxed, at 0 K", "program": "dft", "known_error": "In our tests of r²SCAN on semiconductors and insulators without moments, the bulk modulus was typically 6% from the measured one (167 crystals), and the shear modulus 4%, mostly too high (57)."}, "notes": ["The constants are the independent ones, in Voigt's notation, with x along a and y in the plane of a and b.", "The first three moduli are a polycrystal's, as Hill's means of Reuss's and Voigt's bounds, and they give the sound speeds and the Debye temperature. The hydrostatic bulk modulus is a single crystal's, in the limit of zero pressure. The minimum conductivity is Cahill's estimate of what vibrations alone would carry in the same solid fully disordered, at high temperature, and isn't the crystal's.", "An elastically stable crystal can still have unstable vibrations.", "The remaining notes are on the crystal's structure and ground state.", "The gap in r²SCAN is typically 20 to 30% too narrow, by our tests."], "structure": {"cell": {"a": 7.887, "b": 6.444, "c": 7.528}, "sites": [["Rb", "4c", 0.1293, 0.25, 0.1394], ["H", "4c", -0.0177, 0.25, 0.5547], ["H", "4c", 0.2613, 0.25, 0.5509], ["P", "4c", 0.1232, 0.25, 0.6725], ["O", "8d", 0.1251, 0.0492, 0.7746]], "relaxed_in": "r²SCAN", "starting_structure": "a measured one from the Crystallography Open Database"}, "values": {"bulk_modulus_GPa": 15.6, "shear_modulus_GPa": 5.7, "young_modulus_GPa": 15.2, "poisson_ratio": 0.34, "elastically_stable": true, "elastic_constants_GPa": {"C11": 21.1, "C12": 16.2, "C13": 7.6, "C22": 43.9, "C23": 10.4, "C33": 20.2, "C44": 5.8, "C55": 4.4, "C66": 3.6}, "density_g_per_cm3": 2.61, "hydrostatic_bulk_modulus_GPa": 14.1, "bulk_modulus_bounds_GPa": [14.1, 17.1], "shear_modulus_bounds_GPa": [5.2, 6.2], "universal_anisotropy_index": 1.1, "bulk_over_shear_modulus": 2.74, "young_moduli_along_x_y_z_GPa": [14.3, 30.3, 16.8], "linear_compressibilities_along_x_y_z_per_TPa": [32.8, 2.15, 36.1], "longitudinal_sound_speed_km_per_s": 2.98, "transverse_sound_speed_km_per_s": 1.48, "mean_sound_speed_km_per_s": 1.66, "debye_temperature_K": 196, "minimum_lattice_thermal_conductivity_W_per_m_K": 0.52}, "ground_state": {"method": "r²SCAN", "program": "dft", "energy_above_hull_meV_per_atom": 37, "magnetic_order": "none"}, "run_times": {"this_property": ["r²SCAN relaxation in a fixed cell for the elastic constants, 7 runs (24 atoms, 48 k-points): from 15 s (6 steps) to 22 s (7 steps) on 16 vCPUs (AMD EPYC), summing to 2.2 min."]}}